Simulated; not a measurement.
{"material": "amorphous SiO₂/largely crystalline HfO₂ with an oxide layer of 75% Ta and 25% Ca", "family": "dipole layers between amorphous silica and largely crystalline hafnia", "design": {"dopant": "Ca", "codopant": "Ta", "share": 75}, "added_cations_1e14_per_cm2": {"Ca": 1.81, "Ta": 5.44}, "method": "Learned potentials made this structure. NEP89 quenched the two films, and PET-MAD relaxed them, and then, with every mass set to 25 u, melted the middle of the stack at 5000 K, held it at 3200 K for 4.5 ps, cooled it to 1400 K in 9 ps and then to 100 K, and relaxed it. r²SCAN at 500 eV (PAW, Γ point, dipole correction) then relaxed it for up to 12 steps, towards 0.12 eV/Å. Atoms tagged 0 stayed where the potentials put them, and those tagged 2 moved as one body. The undoped stacks' and crystalline oxides' values were calculated beforehand in the DFT code, with the same PAW files. A threshold shift is the vacuum step of a blank, which is the same stack with a layer of HfO₂, less this stack's.", "check_against_measurements": "This method missed its check: for six elements, differences between mean shifts were 0.32 V off, where 0.25 was allowed and predicting no change gives 0.44. That supports a large change's direction, and not its size. The other quantities are unchecked. No measured shift was compared for Ca.", "limits": "There is no silicon channel, gate metal or fixed charge, and the layer was put at the interface by hand. The potentials have no explicit long-range electrostatics. PET-MAD's energies favour large dipoles more than r²SCAN's do, so it probably exaggerates differences between layers. The slab's free faces can set its gap. The melt's height is fixed by an assumed volume for each oxide, which the added thickness mostly repeats.", "note": "This is one small glass. Its step scatters from glass to glass by 0.6 to 1.2 V, depending on the layer, so only the mean of many is a prediction. A state's shares are as the DFT code divides it among the atoms, and another division would give other shares.", "zero_of_the_shifts": "The blank only adds HfO₂ to HfO₂, which should shift nothing, yet its vacuum step lies 0.26 ± 0.05 V from that of the stack with no layer, for an unknown cause. So the zero of these shifts is unsure by about that much, and those from the blank were mostly more negative than the measured ones.", "threshold_shift_of_all_cells_V": {"mean": -0.268, "standard_error": 0.07, "cells": 128, "mean_from_the_stack_with_no_layer": -0.003}, "r2SCAN": {"vacuum_step_hafnia_less_silica_eV": -0.57, "slab_gap_eV": 3.956, "highest_filled_state_shares": {"Si": 0.0, "O": 0.95, "Hf": 0.01, "Ta": 0.02, "Ca": 0.02}, "lowest_empty_state_shares": {"Si": 0.0, "O": 0.38, "Hf": 0.58, "Ta": 0.05, "Ca": 0.0}, "threshold_shift_V": -0.973, "largest_force_left_eV_per_angstrom": 0.196, "dopants": {"Ca": {"effective_coordination_number": 4.49, "oxygen_bond_angstrom": 2.298, "share_of_its_oxygens_on_Si": 0.22, "share_of_its_oxygens_on_Hf": 0.56}, "Ta": {"effective_coordination_number": 4.91, "oxygen_bond_angstrom": 1.934, "share_of_its_oxygens_on_Si": 0.04, "share_of_its_oxygens_on_Hf": 0.74}}, "Si_O_Si_bridges": 47, "oxygens_on_one_Si": 2, "O_O_bonds": 0}, "structure_from_the_learned_potentials": {"cell_angstrom": [10.5, 10.5, 29.0], "elements": "Si O Si Si Si O O O O Si O O Si O O O O O Si O O Si O O Si Si O Si O Si O O O O Si O O Si O Si O O O Si Si O Si Si Si O Si O O O Si O O O O O O O O Si O O O O O Si O O Hf O Hf O O O O O O Hf O O O Hf Hf O Hf O O Hf Hf Hf O O Hf O Hf O O Hf Hf Hf O Hf O O O Hf O O Hf Hf Hf O O O O O O Hf O O Hf O O O O O O O O O O Hf O O Hf Hf O O O O Ta O O Ta O O O Ta Ta O O Ta Ta O O Ca O O O O O O O O Ca", "tags": "0000100111000100000111001101100111011011100001101100001110011011110010002212121222122121222221112111211221222211221221211221112222211111121111111111111111111111111111111", "positions_angstrom": [[8.664, 9.329, 6.005], [10.185, 8.838, 5.944], [7.684, 6.596, 5.858], [7.259, 2.282, 8.284], [8.916, 8.572, 10.878], [2.057, 10.131, 5.926], [5.978, 1.662, 7.49], [2.739, 5.544, 11.058], [0.929, 8.812, 12.805], [2.812, 2.389, 8.83], [9.453, 3.037, 5.011], [3.985, 9.291, 7.401], [4.941, 5.082, 6.031], [10.261, 0.182, 9.004], [10.035, 4.465, 7.26], [1.264, 8.725, 7.99], [8.048, 9.364, 7.525], [1.68, 3.224, 8.057], [7.469, 8.053, 8.325], [4.499, 7.422, 11.706], [3.58, 7.308, 9.256], [1.896, 9.868, 12.049], [6.226, 5.941, 5.515], [8.746, 0.332, 5.395], [5.277, 4.369, 8.948], [3.99, 6.409, 10.559], [8.416, 2.32, 7.169], [9.241, 0.853, 10.081], [4.171, 3.197, 9.098], [5.539, 1.998, 5.945], [4.389, 0.881, 5.674], [0.513, 6.208, 12.256], [10.222, 8.221, 9.984], [7.855, 1.404, 9.5], [3.386, 0.126, 6.716], [2.227, 1.986, 10.275], [0.555, 4.967, 9.749], [2.026, 5.938, 5.879], [8.897, 10.193, 11.183], [4.745, 9.036, 11.635], [6.76, 3.706, 8.876], [6.88, 1.986, 5.022], [7.811, 8.13, 5.257], [4.512, 8.522, 8.703], [0.859, 4.606, 8.174], [10.046, 2.003, 10.9], [1.101, 2.18, 11.384], [1.22, 8.806, 6.368], [1.194, 5.142, 11.26], [5.186, 5.372, 10.204], [9.922, 4.499, 5.632], [8.8, 5.603, 5.236], [1.813, 5.718, 7.48], [5.887, 7.891, 8.184], [10.438, 7.502, 13.088], [1.153, 3.669, 11.996], [3.467, 9.769, 12.33], [4.932, 5.23, 7.635], [3.539, 5.602, 5.413], [1.766, 9.714, 10.431], [10.199, 0.014, 18.315], [0.9, 5.006, 5.115], [4.825, 9.443, 10.042], [0.665, 9.346, 9.316], [7.706, 8.116, 9.922], [9.03, 7.87, 12.298], [4.967, 3.49, 5.721], [1.839, 7.519, 5.626], [1.319, 0.902, 12.422], [8.409, 1.913, 5.598], [7.998, 6.759, 7.473], [3.024, 1.074, 7.959], [6.208, 5.226, 22.463], [7.32, 3.476, 22.172], [4.876, 0.014, 19.736], [10.041, 10.473, 21.975], [0.602, 1.581, 20.329], [7.65, 1.726, 23.986], [1.148, 4.866, 15.886], [4.841, 1.723, 23.938], [10.04, 3.468, 21.971], [3.544, 10.473, 23.561], [7.332, 7.341, 14.329], [2.072, 10.472, 22.169], [7.321, 10.478, 22.173], [8.73, 0.028, 16.755], [0.956, 1.723, 22.452], [1.054, 6.644, 18.401], [0.958, 8.723, 22.454], [2.399, 8.724, 23.984], [2.399, 1.726, 23.978], [8.796, 3.473, 23.559], [0.958, 5.222, 22.453], [6.898, 2.19, 18.657], [5.005, 3.465, 19.036], [2.29, 9.622, 17.56], [6.209, 8.727, 22.461], [2.786, 4.056, 17.998], [4.325, 7.386, 19.877], [10.078, 7.301, 14.617], [4.792, 10.476, 21.978], [7.069, 8.218, 18.507], [3.707, 8.564, 16.515], [8.795, 10.475, 23.561], [7.652, 5.224, 23.989], [1.785, 0.067, 19.355], [10.093, 1.724, 23.931], [4.842, 5.224, 23.937], [2.07, 6.973, 22.171], [6.205, 1.726, 22.462], [0.936, 2.146, 15.293], [6.663, 6.557, 16.871], [3.544, 6.972, 23.563], [3.542, 3.473, 23.562], [9.207, 10.495, 20.006], [10.039, 6.972, 21.971], [4.842, 8.723, 23.934], [5.079, 8.873, 18.133], [2.399, 5.223, 23.983], [5.911, 8.81, 20.401], [3.302, 1.38, 20.002], [8.798, 6.973, 23.562], [7.652, 8.729, 23.988], [6.117, 1.474, 20.414], [3.271, 3.665, 20.143], [8.966, 7.286, 17.944], [4.791, 6.973, 21.978], [10.094, 5.221, 23.928], [4.791, 3.473, 21.979], [2.071, 3.475, 22.166], [10.094, 8.718, 23.93], [3.904, 6.572, 17.953], [0.587, 8.942, 20.274], [6.165, 6.505, 19.458], [3.26, 9.172, 20.005], [9.974, 7.162, 19.665], [9.313, 5.195, 19.902], [7.32, 6.977, 22.178], [5.721, 5.189, 17.95], [8.528, 6.89, 15.944], [7.669, 8.866, 16.486], [8.514, 8.523, 20.07], [3.628, 5.528, 20.352], [1.235, 4.325, 20.142], [1.78, 0.505, 16.079], [6.052, 9.377, 12.522], [5.201, 9.1, 15.295], [2.168, 5.794, 17.23], [7.959, 10.488, 14.575], [10.466, 10.385, 15.691], [8.892, 4.962, 15.932], [10.297, 3.552, 15.918], [10.067, 3.499, 19.719], [10.232, 3.271, 17.83], [2.687, 9.728, 15.12], [6.733, 9.076, 14.32], [3.885, 2.495, 17.229], [7.796, 1.747, 16.821], [5.129, 1.172, 17.908], [9.801, 0.966, 13.761], [9.111, 2.886, 14.566], [2.654, 7.001, 15.877], [7.566, 10.384, 18.656], [5.003, 3.846, 16.402], [7.3, 4.022, 18.015], [3.466, 1.671, 15.649], [8.635, 2.084, 19.832], [2.123, 1.531, 17.762], [7.177, 3.49, 15.562]]}, "structure_after_r2SCAN": {"cell_angstrom": [10.5, 10.5, 29.0], "elements": "Si O Si Si Si O O O O Si O O Si O O O O O Si O O Si O O Si Si O Si O Si O O O O Si O O Si O Si O O O Si Si O Si Si Si O Si O O O Si O O O O O O O O Si O O O O O Si O O Hf O Hf O O O O O O Hf O O O Hf Hf O Hf O O Hf Hf Hf O O Hf O Hf O O Hf Hf Hf O Hf O O O Hf O O Hf Hf Hf O O O O O O Hf O O Hf O O O O O O O O O O Hf O O Hf Hf O O O O Ta O O Ta O O O Ta Ta O O Ta Ta O O Ca O O O O O O O O Ca", "tags": "0000100111000100000111001101100111011011100001101100001110011011110010002212121222122121222221112111211221222211221221211221112222211111121111111111111111111111111111111", "positions_angstrom": [[8.664, 9.329, 6.005], [10.185, 8.838, 5.944], [7.684, 6.596, 5.858], [7.259, 2.282, 8.284], [8.891, 8.545, 10.854], [2.057, 10.131, 5.926], [5.978, 1.662, 7.49], [2.702, 5.543, 11.033], [0.872, 8.716, 12.769], [2.799, 2.377, 8.842], [9.453, 3.037, 5.011], [3.985, 9.291, 7.401], [4.941, 5.082, 6.031], [10.255, 0.162, 8.976], [10.035, 4.465, 7.26], [1.264, 8.725, 7.99], [8.048, 9.364, 7.525], [1.68, 3.224, 8.057], [7.469, 8.053, 8.325], [4.457, 7.43, 11.676], [3.581, 7.294, 9.225], [1.858, 9.802, 12.083], [6.226, 5.941, 5.515], [8.746, 0.332, 5.395], [5.26, 4.363, 8.951], [3.958, 6.405, 10.545], [8.416, 2.32, 7.169], [9.249, 0.838, 10.056], [4.16, 3.188, 9.096], [5.539, 1.998, 5.945], [4.389, 0.881, 5.674], [0.439, 6.135, 12.23], [10.166, 8.19, 9.92], [7.858, 1.407, 9.498], [3.386, 0.126, 6.716], [2.225, 1.939, 10.277], [0.533, 4.941, 9.739], [2.026, 5.938, 5.879], [8.897, 10.173, 11.154], [4.709, 9.042, 11.596], [6.75, 3.706, 8.867], [6.88, 1.986, 5.022], [7.811, 8.13, 5.257], [4.512, 8.522, 8.703], [0.859, 4.606, 8.174], [10.059, 1.978, 10.87], [1.106, 2.131, 11.399], [1.22, 8.806, 6.368], [1.171, 5.101, 11.254], [5.161, 5.359, 10.211], [9.922, 4.499, 5.632], [8.8, 5.603, 5.236], [1.813, 5.718, 7.48], [5.887, 7.891, 8.184], [10.368, 7.423, 13.07], [1.18, 3.628, 11.98], [3.439, 9.765, 12.3], [4.932, 5.23, 7.635], [3.539, 5.602, 5.413], [1.721, 9.654, 10.454], [9.948, -0.111, 18.033], [0.9, 5.006, 5.115], [4.781, 9.467, 10.008], [0.645, 9.318, 9.319], [7.663, 8.114, 9.919], [8.989, 7.832, 12.256], [4.967, 3.49, 5.721], [1.839, 7.519, 5.626], [1.271, 0.839, 12.417], [8.409, 1.913, 5.598], [7.998, 6.759, 7.473], [3.024, 1.074, 7.959], [5.861, 5.097, 22.19], [6.973, 3.347, 21.9], [4.595, -0.127, 19.441], [9.694, 10.345, 21.702], [0.245, 1.346, 20.058], [7.304, 1.598, 23.714], [0.594, 4.861, 15.621], [4.495, 1.595, 23.666], [9.693, 3.34, 21.698], [3.197, 10.344, 23.289], [7.143, 7.248, 14.088], [1.725, 10.344, 21.897], [6.974, 10.35, 21.9], [8.495, -0.034, 16.518], [0.609, 1.594, 22.179], [0.842, 6.52, 18.159], [0.611, 8.595, 22.181], [2.053, 8.596, 23.711], [2.052, 1.597, 23.705], [8.449, 3.345, 23.287], [0.611, 5.093, 22.18], [6.636, 2.096, 18.398], [4.663, 3.326, 18.676], [1.98, 9.468, 17.264], [5.862, 8.599, 22.188], [2.624, 3.989, 17.339], [3.985, 7.212, 19.582], [9.904, 7.168, 14.56], [4.445, 10.348, 21.706], [6.771, 8.082, 18.244], [3.422, 8.415, 16.257], [8.448, 10.347, 23.288], [7.306, 5.096, 23.716], [1.502, -0.087, 19.084], [9.747, 1.596, 23.658], [4.495, 5.096, 23.664], [1.723, 6.845, 21.898], [5.859, 1.598, 22.189], [0.571, 2.051, 15.148], [6.372, 6.518, 16.654], [3.198, 6.844, 23.29], [3.195, 3.345, 23.289], [8.932, 10.34, 19.734], [9.692, 6.844, 21.698], [4.495, 8.594, 23.661], [4.814, 8.767, 17.834], [2.052, 5.094, 23.71], [5.606, 8.68, 20.119], [3.009, 1.226, 19.763], [8.451, 6.845, 23.289], [7.305, 8.601, 23.715], [5.809, 1.357, 20.125], [3.073, 3.442, 19.904], [8.684, 7.07, 17.678], [4.444, 6.845, 21.705], [9.747, 5.093, 23.655], [4.444, 3.345, 21.706], [1.724, 3.346, 21.893], [9.747, 8.59, 23.657], [3.607, 6.5, 17.624], [0.284, 8.829, 20.004], [5.817, 6.373, 19.19], [2.965, 9.027, 19.696], [9.736, 7.042, 19.362], [9.383, 5.076, 19.744], [6.973, 6.848, 21.905], [5.56, 5.027, 17.662], [8.241, 6.645, 15.705], [7.482, 8.755, 16.189], [8.224, 8.377, 19.766], [3.226, 5.371, 20.03], [1.11, 3.707, 19.525], [1.512, 0.403, 15.826], [6.042, 9.402, 12.4], [4.939, 8.938, 15.035], [1.861, 5.693, 16.867], [7.638, 10.584, 14.435], [10.211, 10.241, 15.419], [8.265, 4.677, 15.61], [9.861, 3.457, 15.609], [9.81, 3.266, 19.394], [9.833, 3.139, 17.509], [2.44, 9.651, 14.849], [6.57, 8.99, 14.254], [3.692, 2.385, 16.851], [7.671, 1.779, 16.584], [4.873, 1.035, 17.609], [9.571, 0.814, 13.512], [8.912, 2.813, 14.041], [2.387, 6.867, 15.503], [7.298, 10.266, 18.339], [5.08, 3.564, 16.118], [7.099, 4.002, 18.257], [3.152, 1.627, 15.274], [8.349, 1.888, 19.567], [1.966, 1.383, 17.49], [6.849, 2.908, 14.819]]}, "run_times": ["melt and quench of 2 cells with the learned potential PET-MAD, 64 runs (169 atoms): 2,121 to 4,996 s each on 4 vCPUs (AMD EPYC, Intel Xeon).", "r²SCAN relaxation, 128 runs (169 atoms): 104 to 1,045 s each on 16 vCPUs (AMD EPYC, Intel Xeon).", "HSE06 single point, 4 runs (169 atoms): 406 to 755 s each on 16 vCPUs (AMD EPYC)."]}